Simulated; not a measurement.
{"formula": "Ag4Ga3Al", "space_group": "C2/m", "property": "electric field gradients and quadrupole couplings", "method": {"name": "r²SCAN", "program": "dft", "known_error": "In our tests on 74 crystals, 83 quadrupole couplings of various elements lay typically 10% from the measured ones, and within 25% four times in five, though small ones can be far off."}, "notes": ["The gradients are for atoms at rest. Vzz is the tensor's principal value of largest size. A coupling is the size of eQVzz/h, for the isotope's tabulated quadrupole moment Q (Stone, IAEA, INDC(NDS)-0833, 2021). A site's number counts its element's sites in the structure's order."], "caution": "Some of these results are doubtful; see the notes after them.", "values": {"sites": {"Ag1": {"Vzz_1e21_V_per_m2": -1.34, "asymmetry": 0.82}, "Ag2": {"Vzz_1e21_V_per_m2": 1.29, "asymmetry": 0.23}, "Ga1": {"Vzz_1e21_V_per_m2": -3.51, "asymmetry": 0.84, "isotope": "69Ga", "quadrupole_coupling_size_MHz": 14.5, "highest_NQR_line_MHz": 8.07}, "Ga2": {"Vzz_1e21_V_per_m2": -4.54, "asymmetry": 0.33, "isotope": "69Ga", "quadrupole_coupling_size_MHz": 18.8, "highest_NQR_line_MHz": 9.56}, "Al": {"Vzz_1e21_V_per_m2": -1.66, "asymmetry": 0.14, "Vzz_axis": "at 31° to its shortest bond (to Ag)", "isotope": "27Al", "quadrupole_coupling_size_MHz": 5.88, "highest_NQR_line_MHz": 1.76}}}, "structure": {"cell": {"a": 18.598, "b": 3.008, "c": 5.031, "beta": 106.11}, "sites": [["Ag", "4i", 0.1225, 0, 0.7961], ["Ag", "4i", 0.375, 0, 0.6971], ["Ga", "2a", 0, 0, 0], ["Ga", "4i", 0.25, 0, 0.2471], ["Al", "2d", 0, 0.5, 0.5]], "relaxed_in": "r²SCAN", "starting_structure": "a calculated one from the Alexandria database"}, "ground_state": {"method": "r²SCAN", "program": "dft", "energy_above_hull_meV_per_atom": 75, "magnetic_order": "none"}, "notes_on_the_results": {"notes": ["By Löwdin's projections, Al's p orbital along the axis of Vzz holds 0.95 electrons, and the two across it 0.68 each on average. These counts move charge from anions to cations, so they compare only between sites with like neighbours, and to about 0.03 electron. In our tests such counts followed large changes of a gradient, but not always those of about 10%.", "At Ag1, Ag2, Ga1 and Ga2, a coarser mesh of k-points may change the gradient by up to a quarter, or by 0.04 × 10²¹ V/m² where it is small.", "Where the asymmetry is near 1, Vzz's sign and axis say little."]}, "run_times": {"this_property": ["r²SCAN single point with electric field gradients, 2 runs (8 atoms): 22 s (1,536 k-points) and 36 s (3,240 k-points) on 16 vCPUs (AMD EPYC).", "r²SCAN single point (8 atoms, 784 k-points): 14 s on 16 vCPUs (AMD EPYC).", "Together these used 19 vCPU-minutes."]}}